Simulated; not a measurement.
{"formula": "BaAlNbO5", "space_group": "C2/c", "property": "point defect", "of": {"defect": "N on O's site", "site": ["O", "4e", 0, 0.0556, 0.25]}, "method": {"name": "r²SCAN supercell at one k-point, searched from several starting structures in PBEsol, relaxed in VASP, given its energies by single points in our DFT code, corrected for its size, and set against HSE06's band edges", "program": "VASP 6.6.1 for the supercells' structures, with our DFT code for their energies, our DFT code for the band edges and the permittivity, and pydefect 0.10.1 for the correction", "known_error": "Twenty-four acceptors' levels were 0.26 eV from measured ones on average, and mostly too deep; formation energies were 0.5 eV off for Schottky and Frenkel pairs, nearly all in halides, and a like calculation of neutral oxygen vacancies was 0.8 eV off. All those tests but the oxygen vacancies' had VASP's energies for the supercells, and not our DFT code's. The cells weren't relaxed again in our DFT code, which would usually change the energies only slightly. A capture's relaxation and emission peak are more sensitive to that."}, "notes": ["The remaining notes are on the crystal's structure and ground state.", "In a wide-gap oxide of Ti, V, Nb, Ta, Mo or W, the gap in r²SCAN is typically 0 to 15% below the measured edge of absorption, by our tests."], "caution": "Some of these results are doubtful; see the notes after them.", "values": {"host_band_gap_eV": 4.48, "stable_charges": null, "transition_levels": [{"charges": "+3/+2", "above_valence_band_eV": null, "below_conduction_band_eV": null}, {"charges": "+2/+1", "above_valence_band_eV": null, "below_conduction_band_eV": null}, {"charges": "+1/-1", "above_valence_band_eV": null, "below_conduction_band_eV": null}], "formation_energy_with_fermi_level_at_valence_band_top_eV": {"+3": null, "+2": null, "+1": null, "0": 2.83, "-1": 4.53}, "formation_energy_with_fermi_level_in_mid_gap_eV": null, "growth_for_these_energies": {"favours_the_defect": "most", "chemical_potentials_from_elements_at_0_K_eV": {"N": -1.03, "O": -3.57}, "in_equilibrium_with": ["the phases into which the crystal would decompose, in its place", "N₂ gas at 1000 K and 1 bar", "solid BaNb₂O₆ from the Materials Project", "solid Ba₅Nb₄O₁₅ from the Materials Project", "solid NbN from the Materials Project"]}, "unpaired_electrons": {"+3": null, "+2": null, "+1": 0, "-1": 0}, "capture_of_a_carrier": {"charge_before": 0, "captures": "electron", "zero_phonon_line_eV": 2.78, "relaxation_energy_eV": null, "mean_phonon_energy_meV": null, "huang_rhys_factor": null, "classical_barrier_to_nonradiative_capture_eV": null, "emission_peak_if_radiative_eV": null, "emission_width_at_300_K_eV": null}}, "structure": {"cell": {"a": 7.042, "b": 9.358, "c": 7.524, "beta": 114.39}, "sites": [["Ba", "4e", 0, 0.3321, 0.25], ["Al", "4e", 0, 0.6898, 0.25], ["Nb", "4a", 0, 0, 0], ["O", "4e", 0, 0.0556, 0.25], ["O", "8f", 0.0856, 0.1989, 0.605], ["O", "8f", 0.204, 0.4281, 0.8987]], "relaxed_in": "r²SCAN", "starting_structure": "a guess, made by putting other elements into a known structure and scaling its cell"}, "ground_state": {"method": "r²SCAN", "program": "our DFT code", "energy_above_hull_meV_per_atom": 56, "magnetic_order": "none"}, "notes_on_the_results": {"notes": ["Charges from +3 to −1 were calculated, in a supercell of 80 atoms whose images lie 10.6 Å apart. There, at one mean-value k-point, away from Γ, VASP relaxed 18 defect structures with PBEsol, and then, with r²SCAN, the best at each charge that the defect held. A relaxation stops, often at its first step in the second functional, once it is predicted to gain under 4 meV more in the first or 8 meV in the second, and that gain is counted. One that runs out of steps may have up to 50 meV left. The size correction (after Kumagai and Oba) uses a static permittivity of 13 to 146 by axis. Of three sites it is on the one that is lowest at a charge of −1, by 0.17 and 0.19 eV in PBEsol. Its other charges were started only there, and on another site its levels may differ.", "Aligned by the mean electrostatic potential, HSE06's valence-band top lies 0.74 eV below r²SCAN's, and its conduction-band bottom 0.32 eV above r²SCAN's, whose gap is 3.41 eV with the supercell's settings. Unless it is said below, a deep level stays put while those edges move, so its depth changes by that edge's shift.", "The formation energies and levels are from single points in our DFT code with r²SCAN, at the same k-point, on the structures that VASP relaxed: the perfect cell's and the defect's at charges of +3, +2, +1, 0 and −1, and also as the trapped hole distorts it. The elements' energies are our DFT code's too, as the chemical potentials are. The structures, the spins, the orbitals that decide which states count and the relaxation that follows a capture are VASP's. So are r²SCAN's own gap and band edges above, and the energy by which the perfect crystal traps a carrier, which therefore compares only roughly with the energies here.", "At a charge of −1, it has 2 Nb at 1.89 Å and 1 Ba at 2.58 Å, where O had 2 Nb at 1.95 Å and 1 Ba at 2.59 Å. At a charge of +2, with one unpaired electron and 85% of the atoms' spin on one N and one O, it has 1 O at 1.33 Å, 1 Nb at 2.08 Å and 1 Ba at 2.67 Å, where O had 2 Nb at 1.95 Å and 1 Ba at 2.59 Å (of which 1 Nb is now 2.21 Å away), and lies 0.5 Å off the site, and one O atom has moved 1.1 Å towards the defect's site. At a charge of +3, with two unpaired electrons and 83% of the atoms' spin on one N and one O, it has 1 O at 1.25 Å and 1 Ba at 2.72 Å, where O had 2 Nb at 1.95 Å and 1 Ba at 2.59 Å (of which 2 Nb are now 2.25 to 2.41 Å away), and lies 0.8 Å off the site, and one Al atom has moved 1.1 Å away from the defect's site.", "At a charge of +1 it or the atoms near it can rearrange, but the best such structure that was found misses being stable by 0.49 eV where it comes nearest: it has 1 O at 1.46 Å, 1 Nb at 2.01 Å and 1 Ba at 2.67 Å, where O had 2 Nb at 1.95 Å and 1 Ba at 2.59 Å (of which 1 Nb is now 2.15 Å away), and lies 0.7 Å off the site, and one O atom has moved 0.8 Å towards the defect's site.", "These energies put the crystal 56 meV per atom above its competing phases of other formulas, so it is taken as level with them, which narrows the chemical potentials' range or fixes them.", "At a charge of 0 the defect can capture an electron from the conduction-band bottom, which frees 2.78 eV. The energy that the atoms then give to phonons is too sensitive to the small forces that were left on the initial structure, so it isn't given, and nor is what follows from it. Any error in HSE06's gap passes into these energies. This capture is at the level (0/−1), 1.70 eV above the valence-band top and 2.78 eV below the conduction-band bottom. That isn't among the levels above, since the state at a charge of 0 misses being stable by 0.44 eV where it comes nearest. In that state, with one unpaired electron and 59% of the atoms' spin on one N, it has 2 Nb at 2.00 Å and 1 Ba at 2.64 Å, where O had 2 Nb at 1.95 Å and 1 Ba at 2.59 Å. The electron is taken from its band's edge, though by this method it first traps itself in this crystal, by 0.44 eV, which would lower the zero-phonon line by as much.", "The closed shell at a charge of +1 came out unstable beside a stable open one, from whose structure it wasn't started. So a lower form or spin of it may have been missed, and its energy and levels aren't settled. That charge may be the lowest in mid-gap, so the energy there isn't settled.", "These numbers aren't settled, and are only for information. With the Fermi level at the valence-band top, the formation energy came out at 0.74 eV at a charge of +1.", "N₂ and O₂ are taken as no richer than at 1000 K and 1 bar, and all else is at 0 K. With the Fermi level near enough to the valence-band top its energy is below zero, so it would form until it had pushed the Fermi level back. No growth is in equilibrium with so unstable a crystal. Its own atoms' chemical potentials are on average 0.06 eV higher than those that are used, and one element's may be many times that, which would shift the formation energies, but not the levels.", "No charge more positive than +3 was calculated, though it may reach one, so a level may be missing, and the formation energy too high. Each charge's spin was chosen at a k-point that splits degenerate levels, and in PBEsol unless another came close there, so a higher one may be the true one. Only the nearest neighbours are listed, so longer bonds may be left out. In such a compound of Nb, HSE06's gap may be too wide as well as too narrow, and the levels' depths err with it. The edges' error also passes into the formation energies of charged states, and of those with a shallow or localised carrier.", "With two or more holes, this defect may have a lower structure than the search found, since the atoms around it can then bond or move in more ways than were tried. So the values that this is likeliest to change aren't given, and the others are for the structures that were found."]}, "run_times": {"this_property": ["Our DFT code, r²SCAN single point (16 atoms, 45 k-points): 12 s on 4 vCPUs (Intel Xeon).", "Our DFT code, HSE06 single point with band energies (16 atoms, 24 k-points, bands at 5 k-points): 64 s on 16 vCPUs (Intel Xeon).", "Our DFT code, r²SCAN single point with band energies (16 atoms, 84 k-points, bands at 4 k-points): 24 s on 4 vCPUs (Intel Xeon).", "Our DFT code, r²SCAN DFPT Γ-point phonons, permittivity and Born charges with their ground state (16 atoms, 45 k-points, further k-points of its own for the field's response): 67 s on 16 vCPUs (Intel Xeon).", "Our DFT code, r²SCAN DFPT Γ-point phonons with their ground state (16 atoms, 160 k-points): 63 s on 16 vCPUs (Intel Xeon).", "pydefect, finite-size charge corrections, 31 runs: 2 to 4 s each on 4 vCPUs (AMD EPYC), summing to 91 s.", "Our DFT code, r²SCAN single point, 7 runs (80 atoms, 1 k-point): from 24 s (charged cell) to 57 s (spin-polarised) on 4 vCPUs (Intel Xeon), summing to 4.6 min.", "Our DFT code, r²SCAN single point with band energies (16 atoms, 84 k-points, bands at 15 k-points): 12 s on 4 vCPUs (Intel Xeon).", "Its runs, timed or not, include those on the perfect crystal, and any on an element, but not those behind its hull of competing phases."]}}